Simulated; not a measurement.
{"formula": "GdAgSe2", "space_group": "I4_1md", "property": "surface energy and band edges", "of": {"face": "(1 0 3)", "terminations": ["Gd, with Se at 0.11 Å and Se at 0.93 Å beneath it as cut", "Gd, with Se at 0.13 Å and Ag at 0.58 Å beneath it as cut"]}, "method": {"name": "r²SCAN+rVV10 on a slab", "program": "dft"}, "notes": ["The slab's two sides differ, so its energy and stress are their means, and any pair of numbers is in the order of the terminations.", "The slab is bare and stoichiometric. A learned potential (PET-OMat, with Tb for Gd) chose its cut.", "The remaining notes are on the crystal's structure and ground state.", "r²SCAN+rVV10 can choose the wrong magnetic order, or give one to a crystal that really has none."], "caution": "Some of these results are doubtful; see the notes after them.", "structure": {"cell": {"a": 5.7, "c": 12.107}, "sites": [["Ag", "4a", 0, 0, 0], ["Gd", "4a", 0, 0, 0.4749], ["Se", "4a", 0, 0, 0.2359], ["Se", "4a", 0, 0, 0.712]], "relaxed_in": "r²SCAN+rVV10", "starting_structure": "a calculated one from the Materials Project", "slab": {"atoms": 96, "thickness_A": 19.8, "surface_cell": {"a": 10.86, "b": 11.4, "gamma": 105.2}}}, "values": {"mean_surface_energy_J_per_m2": null, "ionisation_energy_eV": null, "electron_affinity_eV": null}, "ground_state": {"method": "r²SCAN+rVV10", "program": "dft", "energy_above_hull_meV_per_atom": 38, "magnetic_order": "antiferromagnetic"}, "notes_on_the_results": {"notes": ["As cut, the slab has an electric field inside, from a polar cut or from charge that passes between its sides, and it wasn't relaxed. Another termination of this face needn't have one. Such a field tilts a slab's levels, and makes its energy depend on its thickness. So its figures are unreliable, and none is given as a value.", "The cut breaks 6.7 Ag–Se (2.86 to 2.89 Å) and 6.7 Gd–Se (2.85 to 2.89 Å) bonds per nm², besides 3.3 Ag–Se (3.49 Å) contacts, for the two new faces together.", "The remaining notes are on the crystal's structure and ground state.", "The crystal lies 38 meV per atom above another structure of this formula, one from Alexandria in space group P-42_1m.", "At its size, the gap in r²SCAN+rVV10 is typically 20 to 40% too narrow, by our tests, and can be under half the real one."], "on_the_method": {"known_error": "None applies, since it gives no value."}}, "run_times": {"this_property": ["The learned potential PET-OMat, first guess at the structure, which DFT may not use (16 atoms): 7 s on 4 vCPUs (AMD EPYC).", "The learned potential PET-OMat, screening and relaxations of candidate slabs, 5 runs (at most 96 atoms): from 29 s (1 face) to 8.3 min (12 faces) on 16 vCPUs (AMD EPYC), summing to 15 min.", "r²SCAN+rVV10 single point, 15 runs (spin-polarised): from 12 s (16 atoms, 96 k-points) to 15 min (96 atoms, 9 k-points, cell with vacuum) on 16 vCPUs, summing to 66 min.", "r²SCAN+rVV10 single point, 2 runs (96 atoms, 25 k-points, spin-polarised, cell with vacuum): 9.6 to 22 min each on 32 vCPUs (Intel Xeon).", "r²SCAN+rVV10 relaxation in a fixed cell, 4 runs (spin-polarised, cell with vacuum): from 4.8 min (48 atoms, 16 k-points, 10 steps) to 18 min (96 atoms, 4 k-points, 9 steps) on 16 vCPUs, summing to 34 min.", "r²SCAN+rVV10 single point with band energies, 4 runs (spin-polarised): from 18 s (16 atoms, 3×3×3 k-mesh, bands at 1 k-point) to 36 min (96 atoms, 9 k-points, bands at 14 k-points, cell with vacuum) on 16 vCPUs (Intel Xeon), summing to 43 min.", "HSE06 single point with band energies (16 atoms, 3×3×3 k-mesh, bands at 2 k-points, spin-polarised): 2.4 min on 16 vCPUs (Intel Xeon).", "PBEsol+U single point (16 atoms, 8 k-points, spin-polarised): 11 s on 4 vCPUs (AMD EPYC).", "HSE06 single point (16 atoms, 3×3×3 k-mesh, spin-polarised): 6.1 min on 16 vCPUs (AMD EPYC).", "HSE06 single point (64 atoms, 4 k-points, spin-polarised, cell with vacuum): 7.3 min on 16 vCPUs (AMD EPYC).", "Together these used 63 vCPU-hours.", "These runs were for 5 cuts of its faces together."]}}